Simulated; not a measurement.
{"formula": "Fr2CoMnS4", "space_group": "Fddd", "property": "magnetic ordering temperature, exchange couplings and magnons", "method": {"name": "r²SCAN linear response, with a classical Monte Carlo", "program": "The DFT code and UppASD 6.0.2", "known_error": "On insulators it came within a fifth of the measured ordering temperature for 10 of 16 in our first test, but within a quarter for only 3 of 11 in a second, where it gave 0.5 to 5 times the measured one."}, "notes": ["The spins are turned slightly, with all the electrons free to relax, and the energy is mapped on E = −Σ J e·e over pairs of unit vectors, so a positive J favours parallel spins.", "The response is on a k-mesh of 81 points, with 172 empty bands and a smearing of 0.05 eV.", "The Curie–Weiss temperature is much rougher than an ordering temperature, and can have the wrong sign where couplings compete.", "A coupling's neighbours are the number of such pairs that an atom of its first site has, on average.", "With the same couplings, quantum spins S would have mean-field and Curie–Weiss temperatures (S + 1)/S times as large as these classical ones.", "For Cr, Mn, Fe and Ni, r²SCAN's couplings are about 1.1 to 1.7 times too strong (judging by Alaei et al., arXiv:2504.15764). Classical spins order too low, which partly hides that in the temperature.", "The values leave out spin–orbit coupling.", "The remaining notes are on the crystal's structure and ground state.", "Nearly all the compounds of Fr from which the hull is built are copies of like elements' compounds, so a missing competing phase is likelier than usual.", "r²SCAN's large moments can open a gap in a chalcogenide or pnictide of Fe, Co or Ni that is really a metal, as FeSe is, though a real gap may also be over twice as wide.", "r²SCAN+rVV10 can choose the wrong magnetic order, or give one to a crystal that really has none."], "caution": "Some of these results are doubtful; see the notes after them.", "values": {"curie_temperature_K": null, "mean_field_temperature_K": 2300, "curie_weiss_temperature_K": -2820, "model_keeps_the_order": true, "magnon_bandwidth_meV": 325, "mean_spins_with_what_they_induce_μB": {"Co": 3.34, "Mn": 3.34}, "chief_couplings": [{"pair": "Co–Mn", "distance_Å": 2.7, "neighbours": 2, "spins": "opposed", "J_meV": -326.6}, {"pair": "Co–Co", "distance_Å": 5.39, "neighbours": 2, "spins": "parallel", "J_meV": -29.1}, {"pair": "Mn–Mn", "distance_Å": 5.39, "neighbours": 2, "spins": "parallel", "J_meV": -39.8}, {"pair": "Mn–Mn", "distance_Å": 8.16, "neighbours": 4, "spins": "parallel", "J_meV": 2.0}]}, "structure": {"origin_choice": 2, "cell": {"a": 5.395, "b": 14.219, "c": 24.546}, "sites": [["Fr", "16g", 0.125, 0.125, 0.448], ["Co", "8a", 0.125, 0.125, 0.125], ["Mn", "8b", 0.125, 0.125, 0.625], ["S", "32h", 0.1292, 0.2869, 0.9254]], "relaxed_in": "r²SCAN+rVV10", "starting_structure": "a guess, made by putting other elements into another crystal's structure, with its cell estimated from like compounds, by learned potentials and a fit to DFT's volumes"}, "ground_state": {"method": "r²SCAN+rVV10", "program": "dft", "energy_above_hull_meV_per_atom": 0, "magnetic_order": "ferrimagnetic"}, "notes_on_the_results": {"notes": ["In this calculation it is an insulator, with a gap of 0.14 eV. That is judged on a k-mesh, between whose points so narrow a gap may close. The moment on S (0.15 μB) counts as induced, and not as a spin.", "All of one atom's couplings add up to: Co +599, Mn +589 meV. In such a sum each counts as positive where it favours this order. The model fades them out between 7 and 14 Å, and each sum is of the faded ones, though the chief couplings are given whole. In the model, parallel spins lie 661 meV per spin above this order, with the structure held.", "In the model this order is stable against every small turn, so no spiral, canting or other order lies lower.", "In a classical Monte Carlo (UppASD) it orders at 208 K, against 2300 K in mean field. Its couplings of over a twentieth of the strongest join the spins only into chains. The Monte Carlo's figure then rests on what little holds the order together, and on the shape of the sample that was simulated, so it isn't given as a value. Whether and where the real crystal orders would also depend on quantum fluctuations and on the anisotropy, which is left out.", "The magnons are from linear spin-wave theory without anisotropy, and long waves travel at 130 km/s in the fastest direction and 16 in the slowest. The highest magnons lie above this calculation's gap of about 0.14 eV, though the theory assumes that they lie far below the electrons' own excitations. So their bandwidth may be far too high."]}, "run_times": {"this_property": ["r²SCAN single point (16 atoms, 40 k-points, spin-polarised, light settings): 2.3 min on 4 vCPUs (Intel Xeon).", "r²SCAN single point with exchange couplings (16 atoms, 81 k-points, spin-polarised): 8.6 min on 16 vCPUs (Intel Xeon).", "UppASD, classical Heisenberg Monte Carlo temperature scan with the model's ground state and spin waves (4 spins and 172 couplings per cell, supercells of some thousands of spins): 43 s on 16 vCPUs (AMD EPYC).", "Together these used 2.6 vCPU-hours."]}}